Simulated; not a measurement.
{"guest": "C", "face": "ZrSi₂(021)", "about": "C on the face and between the atoms under it. That bears on whether it gathers at the face of a growing film of ZrSi2, or is buried in it. The face was cut from the crystal with a = 3.70, b = 14.79, c = 3.67 Å, with Si outermost.", "coverage": "1 C atom in the cell, or 1.6 on each nm²", "method": "Plane-wave PAW DFT in VASP 6.6.1, with its usual datasets at 450 eV. rev-vdW-DF2 made the structures, from the proposals of the learned potential PET-MAD. RPBE, BEEF-vdW and r²SCAN+rVV10 are single points on those, with all lengths scaled to each one's own lattice. The face is an ideal one, in a small cell with no other defect, and energies are electronic unless they say otherwise. The slab is Zr16Si32, 12.2 Å thick with its lowest 16 atoms held, in a cell of 0.61 nm² by 25.7 Å. Its k-mesh is 3×3 for structures and 4×5 shifted for energies, which are extrapolated from a Gaussian smearing of 0.2 eV, and have a dipole correction. The slab's runs have no spin, and each state was tested for a magnet from one start in rev-vdW-DF2. Against rev-vdW-DF2's, lengths are +0.7% in RPBE, +0.0% in BEEF-vdW, -0.2% in r²SCAN+rVV10. A depth is measured from the surface that a ball of radius 4 Å traces as it rolls over the film's nuclei. An atom is on the face where that is negative, shallow down to 2.58 Å, and deep from there to 5.16 Å.", "search": "PET-MAD relaxed 224 starts of the atom, on the face and under it, and found 55 minima that leave the other atoms on their sites. DFT relaxed the lowest few of each zone. A zone's state is the lowest that ended there. Any structure in which whole planes of the film had slid was set aside, even if lower, since these values are for the unfaulted film. PET-MAD then tried 96 bands between near minima, and 48 pushes of the atom. A top is the highest saddle that DFT converged on the lowest route that was found between two states, and was followed down on both sides. A route may begin at any site on the face whose depth is less than −0.8 Å, since moves along the face are taken to be easier. A lower state or route may exist, and a hop this near the face needn't have the bulk's barrier. Last, as a test, each buried state with a film atom over 0.6 Å off its clean site was shaken at random, by about 0.08 Å an atom, and relaxed again. One such shake can miss an unstable state.", "known_errors": ["Our check against measurements, mostly quoted ones, had only lone atoms in pure metals, with no halogen and only two on a lattice site. It added the interstitials' zero-point energies. For the deepest H's energy against the enthalpy of solution in the bulk, in 14 cases (H), rev-vdW-DF2 was off by a mean 0.11 eV (24% of their mean size), and by 21% in the changes between them, which met our mark. The first figure is 42% in RPBE, 52% in BEEF-vdW and 23% in r²SCAN+rVV10. For the face's state against the deepest, beside the enthalpy of segregation, in 15 cases (C, S, Si and H), rev-vdW-DF2 was off by a mean 0.29 eV (23% of their mean size), and by 56% in the changes between them, which missed our mark. The first figure is 25% in RPBE, 25% in BEEF-vdW and 30% in r²SCAN+rVV10. Those on a lattice site were off by 0.70 eV (50%) and 0.75 eV (79%), against measurements that we had marked beforehand as weak.", "For the barriers against measured ones, most of which are of diffusion in the bulk and were set beside the inner hop's, in 15 cases (C, H, N and O), rev-vdW-DF2 was off by a mean 0.24 eV (18% of their mean size), and by 34% in the changes between them, which missed our mark. The first figure is 17% in RPBE, 19% in BEEF-vdW and 19% in r²SCAN+rVV10.", "In random samples, the differences between a case's states and tops moved by a mean 0.01 eV (1% of their mean size) and at most 0.10 eV, in 174 cases, with two more k-points each way in rev-vdW-DF2. Lone atoms' formation energies then moved by a mean 0.01 eV (1% of their mean size) and at most 0.14 eV, in 171 cases. The Bader charges' grid wasn't tested.", "Our DFT code, a second code with its own datasets, differed on the energies between states and tops by a mean 0.02 eV (1% of their mean size) and at most 0.14 eV, in 122 cases, and in r²SCAN+rVV10 by a mean 0.02 eV (1% of their mean size) and at most 0.15 eV, in 122 cases. It didn't repeat the formation energies.", "On lattice sites, a larger slab moved those differences in rev-vdW-DF2 by a mean 0.11 eV (13% of their mean size) and at most 0.53 eV, in 18 cases, and the formation energies by a mean 0.09 eV (5% of their mean size) and at most 0.59 eV, in 20 cases.", "Between the atoms, a larger slab moved those differences in rev-vdW-DF2 by a mean 0.08 eV (4% of their mean size) and at most 0.37 eV, in 9 cases, and the formation energies by a mean 0.05 eV (4% of their mean size) and at most 0.20 eV, in 9 cases.", "With three times the starts, on the same potential, 1 of 119 states and 1 of 15 tops were new or over 0.05 eV lower."], "states": {"on the face": {"formation_energy_eV": {"from": "CH4 less 2 H2, in the gas", "rev-vdW-DF2": 1.43, "RPBE": 1.8, "BEEF-vdW": 1.53, "r²SCAN+rVV10": 1.59, "range": "0.37 eV, 23% of their mean size", "signs": "agree"}, "in_rev-vdW-DF2": {"depth_Å": -0.56, "height_over_the_clean_face's_outermost_atoms_Å": 0.11, "nearest_neighbours_Å": {"Si": [1.8, 1.84], "Zr": [2.35, 2.36]}, "bader_charge_e": -2.16, "largest_move_of_a_film_atom_Å": 0.22, "strain_energy_of_the_film_without_its_guests_on_the_structures_mesh_eV": 0.27, "wavenumbers_cm-1": "356 372 846", "it_and_its_neighbours_Å": "C 0.00 0.00 0.11; Si 1.72 0.39 -0.21; Si -1.79 -0.39 0.13; Zr 0.17 -1.87 -1.31; Zr -0.64 1.78 -1.31"}}, "shallow": {"formation_energy_eV": {"from": "CH4 less 2 H2, in the gas", "rev-vdW-DF2": 2.09, "RPBE": 2.49, "BEEF-vdW": 2.19, "r²SCAN+rVV10": 2.36, "range": "0.40 eV, 18% of their mean size", "signs": "agree"}, "energy_over_that_on_the_face_eV": {"rev-vdW-DF2": 0.66, "RPBE": 0.69, "BEEF-vdW": 0.66, "r²SCAN+rVV10": 0.78, "range": "0.12 eV, 17% of their mean size", "signs": "agree"}, "in_rev-vdW-DF2": {"depth_Å": 0.32, "height_over_the_clean_face's_outermost_atoms_Å": -0.57, "nearest_neighbours_Å": {"Si": [1.86, 1.88]}, "bader_charge_e": -2.23, "largest_move_of_a_film_atom_Å": 1.46, "strain_energy_of_the_film_without_its_guests_on_the_structures_mesh_eV": 1.85, "wavenumbers_cm-1": "289 383 727", "it_and_its_neighbours_Å": "C 0.00 0.00 -0.57; Si 0.15 -1.08 0.94; Si -0.29 -0.05 -2.42"}}, "deep": {"formation_energy_eV": {"from": "CH4 less 2 H2, in the gas", "rev-vdW-DF2": 3.48, "RPBE": 3.86, "BEEF-vdW": 3.67, "r²SCAN+rVV10": 3.79, "range": "0.38 eV, 10% of their mean size", "signs": "agree"}, "energy_over_that_on_the_face_eV": {"rev-vdW-DF2": 2.05, "RPBE": 2.06, "BEEF-vdW": 2.14, "r²SCAN+rVV10": 2.21, "range": "0.16 eV, 8% of their mean size", "signs": "agree"}, "in_rev-vdW-DF2": {"depth_Å": 3.67, "height_over_the_clean_face's_outermost_atoms_Å": -4.42, "nearest_neighbours_Å": {"Si": [1.92, 1.95, 1.97], "Zr": [2.12, 2.12]}, "bader_charge_e": -2.26, "largest_move_of_a_film_atom_Å": 0.36, "strain_energy_of_the_film_without_its_guests_on_the_structures_mesh_eV": 1.01, "wavenumbers_cm-1": "503 594 777", "it_and_its_neighbours_Å": "C 0.00 0.00 -4.42; Si -1.67 -0.37 -5.28; Si 0.23 0.05 -2.48; Si 1.63 0.36 -5.46; Zr 0.61 -2.03 -4.32; Zr -0.29 2.10 -4.33"}}}, "barriers": {"rates": "By transition-state theory for one atom, at kT/h over the highest in free energy of the top and the two states, with no tunnelling or count of equivalent paths. Only that atom vibrates, harmonically and as in rev-vdW-DF2, with modes under 50 cm⁻¹ raised to that. At a top it has the two modes across its own motion.", "°C": [200, 300, 400], "from the face to the shallow state": {"route": "PET-MAD's route has 2 saddles, of which DFT tried the highest 2. DFT tried the tops of 2 routes.", "inward": {"barrier_eV": {"rev-vdW-DF2": 1.68, "RPBE": 1.65, "BEEF-vdW": 1.68, "r²SCAN+rVV10": 1.89, "range": "0.24 eV, 14% of their mean size"}, "rev-vdW-DF2_zero_point_change_to_the_top_eV": -0.03, "rev-vdW-DF2_prefactor_at_300_°C_per_s": "7.1e+12", "log10_rate_constant_per_s": {"rev-vdW-DF2": [-4.8, -1.7, 0.5], "RPBE": [-4.4, -1.4, 0.8], "BEEF-vdW": [-4.7, -1.6, 0.5], "r²SCAN+rVV10": [-7.0, -3.5, -1.0], "range": [2.6, 2.1, 1.8]}}, "outward": {"barrier_eV": {"rev-vdW-DF2": 1.02, "RPBE": 0.96, "BEEF-vdW": 1.02, "r²SCAN+rVV10": 1.11, "range": "0.15 eV, 15% of their mean size"}, "rev-vdW-DF2_zero_point_change_to_the_top_eV": -0.02, "rev-vdW-DF2_prefactor_at_300_°C_per_s": "6.0e+12", "log10_rate_constant_per_s": {"rev-vdW-DF2": [2.1, 4.0, 5.3], "RPBE": [2.7, 4.5, 5.8], "BEEF-vdW": [2.1, 4.0, 5.3], "r²SCAN+rVV10": [1.1, 3.2, 4.6], "range": [1.6, 1.3, 1.2]}}, "top_in_rev-vdW-DF2": {"depth_Å": -0.81, "height_over_the_clean_face's_outermost_atoms_Å": -0.02, "nearest_neighbours_Å": {"Si": [1.82], "Zr": [2.14, 2.21]}, "bader_charge_e": -1.66, "largest_move_of_a_film_atom_Å": 0.75, "strain_energy_of_the_film_without_its_guests_on_the_structures_mesh_eV": 0.91, "wavenumbers_cm-1": "427 646", "it_and_its_neighbours_Å": "C 0.00 0.00 -0.02; Si 1.52 0.90 0.42; Zr -0.05 -1.88 -1.06; Zr -0.87 1.71 -1.13"}, "minima_on_its_two_sides_in_rev-vdW-DF2": {"outer": {"is": "on the face", "depth_Å": -1.22, "eV_against_the_top_on_the_structures_mesh": -0.18}, "inner": {"is": "shallow", "depth_Å": 0.35, "eV_against_the_top_on_the_structures_mesh": -1.03}}}, "from the shallow state to the deep state": {"route": "PET-MAD's route has 5 saddles, of which DFT tried the highest 3. DFT tried the tops of 2 routes.", "inward": {"barrier_eV": {"rev-vdW-DF2": 2.23, "RPBE": 2.22, "BEEF-vdW": 2.3, "r²SCAN+rVV10": 2.33, "range": "0.11 eV, 5% of their mean size"}, "rev-vdW-DF2_zero_point_change_to_the_top_eV": -0.01, "rev-vdW-DF2_prefactor_at_300_°C_per_s": "5.6e+12", "log10_rate_constant_per_s": {"rev-vdW-DF2": [-10.9, -6.8, -3.9], "RPBE": [-10.8, -6.6, -3.7], "BEEF-vdW": [-11.7, -7.4, -4.4], "r²SCAN+rVV10": [-12.0, -7.7, -4.6], "range": [1.2, 1.1, 0.9]}}, "outward": {"barrier_eV": {"rev-vdW-DF2": 0.84, "RPBE": 0.84, "BEEF-vdW": 0.82, "r²SCAN+rVV10": 0.9, "range": "0.08 eV, 9% of their mean size"}, "rev-vdW-DF2_zero_point_change_to_the_top_eV": -0.04, "rev-vdW-DF2_prefactor_at_300_°C_per_s": "9.9e+12", "log10_rate_constant_per_s": {"rev-vdW-DF2": [4.4, 5.9, 7.0], "RPBE": [4.4, 6.0, 7.0], "BEEF-vdW": [4.7, 6.2, 7.2], "r²SCAN+rVV10": [3.8, 5.4, 6.6], "range": [0.9, 0.8, 0.6]}}, "top_in_rev-vdW-DF2": {"depth_Å": 2.91, "height_over_the_clean_face's_outermost_atoms_Å": -3.78, "nearest_neighbours_Å": {"Si": [1.82, 1.85], "Zr": [2.19, 2.22]}, "bader_charge_e": -2.11, "largest_move_of_a_film_atom_Å": 0.28, "strain_energy_of_the_film_without_its_guests_on_the_structures_mesh_eV": 0.5, "wavenumbers_cm-1": "433 792", "it_and_its_neighbours_Å": "C 0.00 0.00 -3.78; Si 1.01 0.20 -2.28; Si -1.09 -0.28 -5.25; Zr 0.45 2.08 -4.32; Zr 1.29 -1.71 -4.32"}, "minima_on_its_two_sides_in_rev-vdW-DF2": {"outer": {"is": "shallow", "depth_Å": 2.29, "eV_against_the_top_on_the_structures_mesh": -0.29}, "inner": {"is": "deep", "depth_Å": 3.67, "eV_against_the_top_on_the_structures_mesh": -0.82}}}}, "notes_on_the_results": {"doubts": ["The shallow state has one of the film's atoms 1.5 Å off its site, so its energy includes that rearrangement."]}, "run_times": ["rev-vdW-DF2 single points on a crystal at several volumes in VASP (6 atoms): 877 s on 16 vCPUs (AMD EPYC).", "RPBE single points on a crystal at several volumes in VASP (6 atoms): 248 s on 16 vCPUs (Intel Xeon).", "BEEF-vdW single points on a crystal at several volumes in VASP (6 atoms): 932 s on 16 vCPUs (Intel Xeon).", "r²SCAN+rVV10 single points on a crystal at several volumes in VASP (6 atoms): 2,069 s on 16 vCPUs (AMD EPYC).", "a search with the learned potential PET-MAD, 6 runs (48 to 49 atoms): 14 to 3,250 s each on 16 vCPUs (AMD EPYC, Intel Xeon).", "rev-vdW-DF2 relaxation of a slab in VASP, with the learned potential PET-MAD choosing the steps, 14 runs (48 to 49 atoms): 266 to 961 s each on 16 vCPUs (AMD EPYC, Intel Xeon).", "rev-vdW-DF2 single point on a slab in VASP, with Bader's charges by critic2, 7 runs (48 to 49 atoms): 285 to 469 s each on 16 vCPUs (AMD EPYC, Intel Xeon).", "RPBE, BEEF-vdW and r²SCAN+rVV10 single points on a slab in VASP, 6 runs (48 to 49 atoms): 1,363 to 3,806 s each on 16 vCPUs (AMD EPYC, Intel Xeon).", "rev-vdW-DF2 test for spin in VASP (48 atoms): 939 s on 16 vCPUs (AMD EPYC).", "rev-vdW-DF2 test for spin, force constants of a guest, and single point without it in VASP, 5 runs (49 atoms): 1,587 to 9,795 s each on 16 vCPUs (AMD EPYC, Intel Xeon).", "rev-vdW-DF2 search for a saddle in VASP, with the learned potential PET-MAD choosing the steps, 7 runs (49 atoms): 756 to 2,998 s each on 16 vCPUs (AMD EPYC, Intel Xeon).", "rev-vdW-DF2 relaxations from a saddle's two sides in VASP, with the learned potential PET-MAD choosing the steps, 2 runs (49 atoms): 1,595 to 1,745 s each on 16 vCPUs (Intel Xeon).", "rev-vdW-DF2 relaxation of a molecule, and its single points in four functionals, in VASP, 2 runs (2 to 5 atoms): 132 to 153 s each on 16 vCPUs (AMD EPYC)."]}